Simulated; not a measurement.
{"formula": "Co4Si5", "space_group": "P2_1/m", "property": "plasma frequency and Fermi velocity", "method": {"name": "r²SCAN", "program": "The DFT code and BoltzTraP2 26.3.1", "known_error": "In our tests on 28 metals, its plasma frequencies missed the measured ones by 13% in the median and were mostly too high, most of all in the magnets Fe and FeSn, at 1.7 and 2.6 times the measured."}, "notes": ["BoltzTraP2 interpolated the bands from 276 irreducible k-points. The sums over the Fermi surface are at 300 K, without spin–orbit coupling. The plasma frequency is Drude's, unscreened. All electrons are taken to have one mean free path λ, which isn't calculated. Correlations that make electrons heavier are left out.", "The remaining notes are on the crystal's structure and ground state.", "r²SCAN puts the magnetic metals Cr, Fe and Co too low in energy beside many of their compounds, so one that has been made can seem unstable, most of all where that element is among its competing phases."], "values": {"plasma_frequency_eV": 3.03, "rms_fermi_velocity_1e5_m_per_s": 4.7, "resistivity_times_mean_free_path_1e-16_ohm_m2": 25.9, "lowest_plasma_frequency_eV": 1.57, "highest_plasma_frequency_eV": 4.36, "resistivity_times_mean_free_path_along_best_axis_1e-16_ohm_m2": 12.8, "resistivity_times_mean_free_path_along_worst_axis_1e-16_ohm_m2": 91.8}, "structure": {"cell": {"a": 5.535, "b": 3.377, "c": 11.606, "beta": 100.33}, "sites": [["Co", "2e", 0.105, 0.25, 0.2741], ["Co", "2e", 0.2063, 0.25, 0.0526], ["Co", "2e", 0.2774, 0.25, 0.7248], ["Co", "2e", 0.3028, 0.25, 0.4981], ["Si", "2e", 0.0152, 0.25, 0.8589], ["Si", "2e", 0.4711, 0.25, 0.2284], ["Si", "2e", 0.4841, 0.25, 0.9203], ["Si", "2e", 0.6463, 0.25, 0.6331], ["Si", "2e", 0.8898, 0.25, 0.4224]], "relaxed_in": "r²SCAN", "starting_structure": "a guess, made by putting other elements into another crystal's structure, and relaxing or resizing it with learned potentials"}, "ground_state": {"method": "r²SCAN", "program": "dft", "energy_above_hull_meV_per_atom": 90, "magnetic_order": "none"}, "notes_on_the_results": {"notes": ["The plasma frequency is 4.36 eV along b, 2.47 at 3° from a and 1.57 at 3° from the normal to the ab plane, with a root mean square of 3.03. On their own k-mesh, these sums have 0.19 states per eV and atom at the Fermi level.", "The resistivity times λ is 12.8 × 10⁻¹⁶ Ω m² along b, 37.0 at 4° from a and 91.8 at 4° from the normal to the ab plane, with a harmonic mean of 25.9."]}, "run_times": {"this_property": ["r²SCAN single point with band energies, 3 runs (18 atoms, 216 k-points): from 16 s (bands at 104 k-points) to 25 s (bands at 320 k-points) on 16 vCPUs (AMD EPYC), summing to 64 s.", "BoltzTraP2, band interpolation and Boltzmann transport, 2 runs (18 atoms, 7 bands): 3 s (276 irreducible k-points) and 4 s (104 irreducible k-points) on 4 vCPUs (Intel Xeon).", "Together these used 18 vCPU-minutes."]}}